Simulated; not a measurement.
{"formula": "Zr2CoPd", "space_group": "C2/m", "property": "plasma frequency and Fermi velocity", "method": {"name": "r²SCAN", "program": "The DFT code and BoltzTraP2 26.3.1", "known_error": "In our tests on 28 metals, its plasma frequencies missed the measured ones by 13% in the median and were mostly too high, most of all in the magnets Fe and FeSn, at 1.7 and 2.6 times the measured."}, "notes": ["BoltzTraP2 interpolated the bands from 1075 irreducible k-points. The sums over the Fermi surface are at 300 K, without spin–orbit coupling. The plasma frequency is Drude's, unscreened. All electrons are taken to have one mean free path λ, which isn't calculated. Correlations that make electrons heavier are left out.", "These are the figures of the magnetic order that is given, and can change much with that order.", "The remaining notes are on the crystal's structure and ground state.", "r²SCAN puts the magnetic metals Cr, Fe and Co too low in energy beside many of their compounds, so one that has been made can seem unstable, most of all where that element is among its competing phases.", "r²SCAN can give a metal moments that are too large, or that the real one lacks, and can choose the wrong order."], "structure": {"cell": {"a": 13.149, "b": 3.216, "c": 8.653, "beta": 129.73}, "sites": [["Zr", "4i", 0.1337, 0, 0.2418], ["Zr", "4i", 0.1466, 0, 0.787], ["Co", "4i", 0.4122, 0, 0.0361], ["Pd", "4i", 0.4105, 0, 0.5395]], "relaxed_in": "r²SCAN", "starting_structure": "a guess, made by putting other elements into another crystal's structure, and relaxing or resizing it with learned potentials"}, "values": {"plasma_frequency_eV": 2.34, "rms_fermi_velocity_1e5_m_per_s": 2.74, "resistivity_times_mean_free_path_1e-16_ohm_m2": 27.2, "lowest_plasma_frequency_eV": 2.05, "highest_plasma_frequency_eV": 2.68, "resistivity_times_mean_free_path_along_best_axis_1e-16_ohm_m2": 22.9, "resistivity_times_mean_free_path_along_worst_axis_1e-16_ohm_m2": 31.8}, "ground_state": {"method": "r²SCAN", "program": "dft", "energy_above_hull_meV_per_atom": 4, "magnetic_order": "antiferromagnetic"}, "notes_on_the_results": {"notes": ["The plasma frequency is 2.68 eV along b, 2.25 at 20° from the normal to the bc plane and 2.05 at 20° from c, with a root mean square of 2.34. On their own k-mesh, these sums have 0.49 states per eV and atom at the Fermi level.", "The resistivity times λ is 22.9 × 10⁻¹⁶ Ω m² along b, 28.4 at 19° from the normal to the ab plane and 31.8 at 19° from a, with a harmonic mean of 27.2."]}, "run_times": {"this_property": ["r²SCAN single point with band energies, 6 runs (8 atoms, 648 k-points, spin-polarised): from 53 s (bands at 157 k-points) to 77 s (bands at 538 k-points) on 16 vCPUs (AMD EPYC), summing to 6.3 min.", "BoltzTraP2, band interpolation and Boltzmann transport, 3 runs (8 atoms, 8 bands): from 4 s (157 irreducible k-points) to 10 s (1,075 irreducible k-points) on 4 vCPUs (AMD EPYC), summing to 18 s.", "Together these used 1.7 vCPU-hours."]}}